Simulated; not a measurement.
{"formula": "BaVS3", "space_group": "Cmc2_1", "property": "effective masses", "method": {"name": "r²SCAN without spin–orbit coupling or phonons, as the bare bands' conductivity masses, averaged over each edge's carriers at 300 K", "program": "The DFT code and BoltzTraP2 26.3.1"}, "notes": ["A carrier's mass is the harmonic mean over directions.", "The distance to the next band is the least at one k-point, among the states within 0.1 eV of the edge.", "The masses are averaged over magnetic domains.", "The moments are held in their order, which a real crystal may have lost at 300 K. Another order, even of nearly the same energy, can halve or double a heavy mass.", "The remaining notes are on the crystal's structure and ground state.", "r²SCAN can choose the wrong magnetic order, or give one to a crystal that really has none."], "caution": "Some of these results are doubtful; see the notes after them.", "values": {"electron_mass_mₑ": 4.1, "electron_masses_by_direction_mₑ": {"along b": 2.3, "along a": 6.0, "along c": 7.8}, "electron_density_of_states_mass_mₑ": 5.4, "effective_density_of_conduction_states_at_300_K_per_cm3": 3.1e+20, "distance_to_the_next_conduction_band_of_its_spin_eV": 0.06, "hole_mass_mₑ": 5.2, "hole_masses_by_direction_mₑ": {"along c": 3.0, "along b": 5.5, "along a": 15}, "hole_density_of_states_mass_mₑ": 5.1, "effective_density_of_valence_states_at_300_K_per_cm3": 2.8e+20, "distance_to_the_next_valence_band_of_its_spin_eV": 0.06}, "structure": {"cell": {"a": 6.793, "b": 11.897, "c": 5.775}, "sites": [["Ba", "4a", 0, 0.165, 0], ["V", "4a", 0, 0.4596, 0.2996], ["S", "4a", 0, 0.3042, 0.4875], ["S", "8b", 0.2332, 0.4353, 1.0017]], "relaxed_in": "r²SCAN", "starting_structure": "a measured one from the Crystallography Open Database"}, "ground_state": {"method": "r²SCAN", "program": "dft", "energy_above_hull_meV_per_atom": 15, "magnetic_order": "antiferromagnetic", "kind_of_order_is_decided_in_this_method": false}, "notes_on_the_results": {"notes": ["The gap of these bands, 0.70 eV, is well under HSE06's, 1.95, but HSE06 can overstate the gaps of such compounds, so either may be the nearer.", "The magnetic cell is twice as large as the crystal's primitive cell. That folds the bands, so the next band can be the same one, brought from another wavevector.", "The remaining notes are on the crystal's structure and ground state.", "Its volume ends 7% larger than in the measured structure from which it began, which is beyond the usual error.", "The magnetic order is undecided, since the lowest states are too close to rank with confidence.", "The gap depends on the order: in r²SCAN and on the same k-points, another state, with a net moment of 1.0 μB per formula unit, has a gap that is 0.05 eV narrower.", "Without a U, the gap in r²SCAN of a compound with moments on an open d shell can be several times too narrow."], "on_the_method": {"known_error": "We have no test on magnets or on bands as narrow as its electrons' and holes', whose masses depend strongly on the functional, and whose real carriers often hop as small polarons."}}, "run_times": {"this_property": ["r²SCAN single point with band energies, 7 runs (20 atoms, 126 k-points, spin-polarised): from 43 s (bands at 43 k-points) to 4.0 min (bands at 320 k-points) on 16 vCPUs, summing to 16 min.", "BoltzTraP2, band interpolation and Boltzmann transport (20 atoms, 14 bands, 545 irreducible k-points): 17 s on 4 vCPUs (Intel Xeon).", "Together these used 4.3 vCPU-hours."]}}